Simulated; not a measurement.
{"fragment": "CO", "formula": "CO", "face": "Mo(110)", "about": "Part of a network of reactions for the thermal atomic layer deposition of Mo on itself. The slab was cut from the crystal at rev-vdW-DF2's lattice (a = 3.149 Å), and is 6.7 Å thick, with its lowest 50% of atoms held. In rev-vdW-DF2's tests of this slab with Cl, CO and an adatom, a finer k-mesh than the energies' moved an energy of adsorption by up to 0.03 eV (1.5%), a wider cell (where the site was the same) by 0.02 eV (0.8%), and more held layers by 0.02 eV (0.9%), where the percentages are of those energies' mean size. ", "method": "Plane-wave PAW DFT. rev-vdW-DF2 made the structures and vibrations, from starts that learned potentials proposed, and r²SCAN+rVV10, optB88-vdW and RPBE are single points on those structures. optB88-vdW is close kin to rev-vdW-DF2, so their agreement shows little, and RPBE has no dispersion, so it binds large fragments too weakly. A star marks what is adsorbed. Each fragment is alone in its cell on a clean face, where a film that grows is crowded and rough. Energies are electronic, with no zero-point energy unless they say so. The slab is Mo64, with its lowest 32 atoms held, in a cell of 1.12 nm² by 22.5 Å, with a dipole correction. Its k-mesh is 2×2 shifted for structures and 3×3 for energies, which are extrapolated from a Gaussian smearing of 0.2 eV. Each energy had a search for lower electronic states. rev-vdW-DF2's also tested for a magnet, and the other methods have spin only where it found one. Free molecules and solids were relaxed in rev-vdW-DF2 too, in cells and meshes of their own, and each method has one cutoff for them and the slab. Atoms count as bonded within 1.22 times the sum of their covalent radii plus 0.1 Å, and hollows of different stacking aren't told apart. Wavenumbers are with the slab held still, so by the reduced mass the stretch of a bond to one of its atoms is too low, by up to about half where that atom is much the lighter.", "search": "The learned potential PET-MAD relaxed 40 starts, which were made by docking it at random sites. It then tried 16 changes to the lowest. Another learned potential relaxed 48 more starts. DFT relaxed 5 of the proposed structures.", "known_errors": ["Against 9 binding energies of H, O and small molecules on Ru, Rh and Ir, derived from measurements, the mean absolute error was 0.33 eV (29% of the mean size) in rev-vdW-DF2, 0.49 (43%) in r²SCAN+rVV10, 0.33 (29%) in optB88-vdW and 0.29 (25%) in RPBE. In rev-vdW-DF2, all of them were too strong. RPBE's error is mostly that of NH₃ and two alkanes, which it binds too weakly or not at all. In rev-vdW-DF2, 7 differences between them of over 0.2 eV (0.61 on average) were 25% off, and 100% had the right sign. So rev-vdW-DF2 missed our pass mark (0.2 eV and 25%, with differences under 50% off and 85% right in sign). Trends between faces are barely tested. No measured case had a halogen, a precursor or a large ligand, or was on Mo or a compound.", "A random 75 early fragments were searched again, about three times as hard and from another seed. In rev-vdW-DF2 that found a state over 0.1 eV lower (3% of a mean formation energy) in 6 of them, by at most 0.8 eV. The larger ones among them had had about 50 to 65 starts on PET-MAD, where later ones have 112."], "adsorption_energy_eV": {"reaction": "CO(g) → CO*", "rev-vdW-DF2": -1.97, "r²SCAN+rVV10": -2.17, "optB88-vdW": -1.91, "RPBE": -1.45, "range": "0.72 eV, 38% of their mean size (0.26 eV without RPBE)", "signs": "agree"}, "formation_energy_eV": {"reaction": "CH4(g) + H2O(g) → CO* + 3 H2(g)", "rev-vdW-DF2": 0.78, "r²SCAN+rVV10": 0.9, "optB88-vdW": 0.72, "RPBE": 1.27, "range": "0.55 eV, 60% of their mean size (0.18 eV without RPBE)", "signs": "agree"}, "desorption": {"about": "Whole, by detailed balance with an ideal gas, assuming that every collision sticks with no barrier, on 15 sites a nm². It may react sooner. The adsorbate's atoms vibrate harmonically on a rigid slab, with imaginary modes and those under 50 cm⁻¹ raised to that, which understates the entropy of what is loosely bound.", "°C": [200, 300, 400], "rev-vdW-DF2_zero_point_change_on_adsorbing_eV": 0.04, "free_energy_of_adsorption_at_10_Pa_eV": {"rev-vdW-DF2": [-0.83, -0.6, -0.37], "r²SCAN+rVV10": [-1.02, -0.79, -0.56], "optB88-vdW": [-0.77, -0.53, -0.3], "RPBE": [-0.31, -0.08, 0.15]}, "log10_rate_constant_per_s": {"rev-vdW-DF2": [-4.7, -1.1, 1.4], "r²SCAN+rVV10": [-6.7, -2.8, -0.1], "optB88-vdW": [-4.0, -0.5, 1.8], "RPBE": [0.9, 3.5, 5.3], "range": [7.6, 6.3, 5.4], "range_without_RPBE": [2.7, 2.3, 1.9]}}, "in_rev-vdW-DF2": {"bonded": "C to 2 Mo; O to 1 Mo", "bonds_to_the_slab_Å": {"C1–Mo(s)": [2.0, 2.23], "O2–Mo(s)": [2.31]}, "own_bonds_Å": {"C1–O2": 1.24}, "bader_charge_e": -0.95, "bader_charges_e": {"C1": 0.15, "O2": -1.1}, "work_function_eV": {"clean": 4.84, "with_it": 5.03}, "d_band_centre_of_the_bonded_atoms_when_clean_eV": -0.21, "largest_move_of_a_slab_atom_Å": 0.08, "wavenumbers_cm-1": "49 164 289 379 448 1469", "poses_and_their_eV_above_it_on_the_structures_mesh": [["C to 3 Mo; O to 2 Mo", -0.03], ["C to 2 Mo; O to 1 Mo", 0.0], ["C to 3 Mo", 0.1], ["C to 3 Mo; O to 3 Mo", 0.14]], "structure_Å": "C1 0.00 0.00 1.49; O2 -0.55 -0.80 2.26; Mo(s) -1.01 -1.40 0.08; Mo(s) 0.80 1.16 0.07"}, "run_times": ["a search for a fragment's poses with the learned potential PET-MAD (66 atoms): 71 s on 16 vCPUs (AMD EPYC).", "relaxations with a learned potential, and not DFT (66 atoms): 7 s on one shared H100.", "rev-vdW-DF2 relaxation of a slab, 6 runs (64 to 66 atoms): 29 to 75 s each on 16 vCPUs (AMD EPYC).", "rev-vdW-DF2 single point on a slab, with a search for lower electronic states, 4 runs (64 to 66 atoms): 19 to 242 s each on 16 vCPUs (AMD EPYC).", "r²SCAN+rVV10 single point on a slab, with a search for lower electronic states, 2 runs (64 to 66 atoms): 114 to 123 s each on 16 vCPUs (AMD EPYC).", "optB88-vdW single point on a slab, with a search for lower electronic states, 2 runs (64 to 66 atoms): 37 to 39 s each on 16 vCPUs (AMD EPYC).", "RPBE single point on a slab, with a search for lower electronic states, 2 runs (64 to 66 atoms): 32 to 39 s each on 16 vCPUs (AMD EPYC).", "rev-vdW-DF2 force constants of an adsorbate by finite differences in the DFT code (66 atoms): 150 s on 16 vCPUs (AMD EPYC)."]}